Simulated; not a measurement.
{"formula": "Sr3PtAl3Ge2", "space_group": "P-62m", "property": "optical response and colour of a metal", "method": {"name": "r²SCAN", "program": "dft", "known_error": "In our tests on 21 metals, its reflectance near 633 nm missed the measured one by 4 percentage points in the median, but by 19 to 28 in copper, TiN and AuAl₂, and in an earlier test by 38 in VN."}, "notes": ["The spectrum is that of independent particles, without local fields or spin–orbit coupling. The free electrons' damping isn't calculated, but taken as 0.1 eV. The transitions between bands are smeared by 0.1 eV, and their lifetimes, which would smooth peaks and dips, are left out.", "A reflectance is a flat surface's at normal incidence, and the colour is that of its mirror reflection in daylight. They and ε are means over polarisations. The film is free-standing and has that mean ε, and the sunlight is AM1.5G. The sphere is far smaller than the wavelength, and a value for a range is a mean over photon energy. The dip is the lowest clear local minimum from 390 to 750 nm, and its place is only rough.", "The lowest plasmon is taken as the first energy at which ε₁ rises through zero with an ε₂ under 2, or under 5 if that zero is sharp. The strongest peak of energy loss can lie far higher. Over 8 eV ε₁ often grazes zero, so the plasmon can be many eV wide, and another zero could have counted. Its energy hasn't been tested against measurement."], "values": {"unscreened_plasma_energy_of_free_electrons_eV": 2.84, "least_unscreened_plasma_energy_over_polarisations_eV": 2.14, "polarisation_of_plasmon_and_onset": "across c", "lowest_plasmon_eV": 13.4, "interband_onset_eV": null, "reflectance_percent": {"450 nm": 46, "550 nm": 54, "633 nm": 53, "650 nm": 53}, "permittivity_at_633_nm": {"ε1": 4.0, "ε2": 23}, "dip_in_reflectance": {"wavelength_nm": 420, "reflectance_percent": 43}, "interband_ε2": {"0.5 eV": 11, "0.75 eV": 14, "1 eV": 18, "1.25 eV": 24, "1.5 eV": 28, "2 eV": 23, "3 eV": 12, "5 eV": 5.9}, "colour_CIELAB": {"L*": 78, "a*": -3, "b*": 8, "C*": 8}, "sunlight_absorbed_by_an_opaque_piece_percent": 49, "daylight_through_a_10_nm_film_percent": 23, "width_of_hyperbolic_range_eV": 0.0, "absorption_of_a_small_sphere_in_water_um2_per_um3": {"400 to 700 nm": 16, "700 to 1350 nm": 4.0}, "mean_interband_ε2_from_800_to_2500_nm": 19}, "structure": {"cell": {"a": 7.261, "c": 4.504}, "sites": [["Sr", "3f", 0.4255, 0, 0], ["Pt", "1a", 0, 0, 0], ["Al", "3g", 0.7785, 0, 0.5], ["Ge", "2d", "1/3", "2/3", 0.5]], "relaxed_in": "r²SCAN", "starting_structure": "a calculated one from the Alexandria database"}, "ground_state": {"method": "r²SCAN", "program": "dft", "energy_above_hull_meV_per_atom": 119, "magnetic_order": "none"}, "notes_on_the_results": {"notes": ["The free electrons' plasma energy is 2.84 eV (3.1 across c and 2.1 along c). The plasmon is given for light polarised across c, where the crystal conducts best. That polarisation's ε₁ first rises through zero at 0.62 eV, but with an ε₂ of 16 that is too damped to count as a plasmon. The lowest zero that is sharp, or has little loss, is the plasmon at 13.40 eV.", "Up to 8 eV, the mean ε₂ of the transitions between bands has a local peak of 29 at 1.5 eV. For light polarised across c, the ε₂ of the transitions between bands is already over 1 at 0.3 eV, the lowest energy that is looked at, so no onset is given. A clear window, in which it stays under 1 just above the plasmon, is looked for only where the plasmon lies under 5 eV.", "The absorption of a small sphere of it in water has no strong, clear peak between 0.5 and 5 eV, but rises to 97 μm² per μm³ by 5 eV. The sphere's plasmon needs ε₁ near −3.5 and a small ε₂.", "From 3.16 eV to 4.32 eV, ε₁ is negative for one polarisation and positive for another, and that is the widest of several such stretches. But to count as hyperbolic it has to be larger in size than ε₂ in both, and no such range is 0.05 eV wide. Within that stretch it comes nearest at 3.57 eV, where ε is −5.4 + 12i across c and 4.4 + 9.9i along c."]}, "run_times": {"this_property": ["r²SCAN single point with independent-particle optics (9 atoms, 360 k-points, 121 bands, k·p interpolation between the k-points): 2.0 min on 4 vCPUs (Intel Xeon)."]}}